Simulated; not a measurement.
{"step": "Ta(CH3)3Cl2* → Ta(CH2)(CH3)2Cl2* + H*", "covered_by": "CH3*, 10 in the cell, or 7.2 a nm²", "face": "Al₃Ta(110)", "about": "Part of a network of reactions for the thermal atomic layer deposition of Al3Ta on itself. The slab was cut from the crystal at rev-vdW-DF2's lattice (a = 3.846, c = 8.550 Å), and is 8.1 Å thick, with its lowest 57% of atoms held and Al outermost. In rev-vdW-DF2 it had the lowest surface energy of 23 endings of 9 low-index faces that aren't polar, each in its smallest cell, at chemical potentials midway between those of the film's equilibria with its two neighbouring solids. In rev-vdW-DF2's tests of this slab with Cl, CO and an adatom, a finer k-mesh than the energies' moved an energy of adsorption by up to 0.01 eV (0.7%), a wider cell (where the site was the same) by 0.01 eV (0.6%), and more held layers by 0.04 eV (2.3%), where the percentages are of those energies' mean size.", "method": "Plane-wave PAW DFT in our DFT code. rev-vdW-DF2 made the structures and vibrations, from starts that learned potentials proposed, and r²SCAN+rVV10, optB88-vdW and RPBE are single points on those structures. optB88-vdW is close kin to rev-vdW-DF2, so their agreement shows little. RPBE has no dispersion, so it binds large fragments too weakly, to the slab and to each other. A star marks what is adsorbed. Energies are electronic, with no zero-point energy unless they say so. PET-MAD ran with D3 dispersion. The slab is Al66Ta18, with its lowest 48 atoms held, in a cell of 1.40 nm² by 30 Å, with a dipole correction. Its k-mesh is 2×2 shifted for structures and 3×3 for energies, which are extrapolated from a Gaussian smearing of 0.2 eV. Each energy had a search for lower electronic states. rev-vdW-DF2's also tested for a magnet, and the other methods have spin only where it found one. In a bond or a structure the slab's atoms are marked (s) and the layer's (l), and z is from the slab's highest atom under the layer alone. Atoms count as bonded within 1.22 times the sum of their covalent radii plus 0.1 Å, and hollows of different stacking aren't told apart. Wavenumbers are with the slab held still, so by the reduced mass the stretch of a bond to one of its atoms is too low, by up to about half where that atom is much the lighter. The layer is held still too, so the stretch of a heavy atom's bond to one of its light atoms can be several times too low. The layer's copies are spectators, and whatever the equation names is added to them. Every structure has that same count, which stay whole on the slab but are arranged anew, and its energy is taken against the layer alone, as its own search arranged it, which needn't be the lowest way. What is added can squeeze the spectators into the rest of a small cell, which can cost more than on a wide face at this coverage. Only a metal atom that is added, bare or in a complex, may bond to spectators, and not if one of its ligands is their like. Any other bond to one counts as another species, and so as another step. Whether such a layer would form, or last at a process's temperature, isn't tested here. Each reactant and product is at its lowest found, in a cell of its own with the whole layer. But Ta(CH3)3Cl2* was sought by landing the free molecule, so a lower form may lie behind a barrier. A path may pass through such a form, and the values still count from the given one.", "the_layer_alone_in_rev-vdW-DF2": {"copies_by_their_bonds": {"C to 1 Al": 9, "C to 1 Al and 1 Ta; H to 1 Ta": 1}}, "search": "The learned potential PET-MAD began 18 scans and 40 guesses with the bonds half made, tried tops in 208 further arrangements of the spectators, and refined the lowest. DFT tried 1 of its lowest paths, and a lower one may exist. Moves between sites, of the spectators too, are taken to be faster than the step.", "known_errors": ["Against 15 barriers of small molecules on Ru, Rh, Ir and NiAl, derived from measurements (three are those of functionals that match molecular beams, one of them RPBE), the mean absolute error was 0.41 eV (46% of the mean size) in rev-vdW-DF2, 0.50 (55%) in r²SCAN+rVV10, 0.35 (39%) in optB88-vdW and 0.16 (18%) in RPBE. On average rev-vdW-DF2 put the 7 from the gas 0.56 eV (77%) too low, the 5 splittings on the surface 0.29 eV (31%) too low and the 3 recombinations 0.28 eV (22%) too high. In rev-vdW-DF2, 29 differences between them of over 0.2 eV (0.87 on average) were 58% off, and 86% had the right sign. So rev-vdW-DF2 missed our pass mark (0.2 eV and 25%, with differences under 50% off and 85% right in sign). RPBE met it. Trends between faces are barely tested. No measured case had a halogen, a precursor or a large ligand, or was on Mo or a silicide.", "In all 26 whole reactions that were checked against tabulated enthalpies (of metal halides, carbonyls and RuO₄), all four methods put the way from the gaseous precursor to the film too far uphill, by a mean 1.6 to 1.9 eV a molecule (47% to 57% of the mean size). Their spread doesn't show this error, and how it's shared among the steps is unknown.", "That check is of clean faces. Among spectators only two values were checked, water's binding among O on Ru and CO's barrier to burning among O on Rh (with 0.44 of a layer, against the measured 0.5), and the mean absolute error was 0.18 eV (20% of the mean size) in rev-vdW-DF2, 0.33 (37%) in r²SCAN+rVV10, 0.18 (21%) in optB88-vdW and 0.27 (30%) in RPBE. These are too few for a pass.", "A lower arrangement may exist. A fragment that is no step's reactant has seldom had such a start.", "Of 161 random states and tops on covered faces, a search twice as long from another seed found one lower by over 0.1 eV for 29 (18%), by 1.12 eV at most, and only a higher one for 25. It found one for 1 of the 2 that had none.", "In 14 random cases with no spin in the narrower cells, VASP's r²SCAN+rVV10 gave the saddles' heights over their two ends within 0.008 eV of this program's on average (1.0% of their mean size), and 0.04 eV at worst."], "outcome": "The top is a saddle that was converged on DFT's forces, with a negative curvature along its mode. DFT relaxations from its two sides gave the structures before and after it. Those could stop at 0.05 eV/Å, so either may be a shelf and no true minimum.", "top_above_the_reactants_eV": {"covered": {"rev-vdW-DF2": 1.74, "r²SCAN+rVV10": 1.77, "optB88-vdW": 1.82, "RPBE": 2.82, "range": "1.08 eV, 53% of their mean size (0.08 eV without RPBE)"}, "clean": {"r²SCAN+rVV10": 0.67, "optB88-vdW": 0.69, "RPBE": 1.32}}, "top_above_the_free_molecule_eV": {"covered": {"rev-vdW-DF2": 1.38, "r²SCAN+rVV10": 1.31, "optB88-vdW": 1.33, "RPBE": 3.12, "range": "1.81 eV, 101% of their mean size (0.07 eV without RPBE)", "signs": "agree"}, "clean": {"r²SCAN+rVV10": 0.1, "optB88-vdW": 0.03, "RPBE": 1.51}}, "rates": {"about": "By transition-state theory, at kT/h over the highest in free energy of the top and the two sides, with no tunnelling, diffusion or count of equivalent paths. Where two fragments meet, a constant is per site, and is to be multiplied by both coverages. The adsorbate's atoms vibrate harmonically on a rigid slab, with imaginary modes and those under 50 cm⁻¹ raised to that, which understates the entropy of what is loosely bound. They leave out the layer's own vibrations and the entropy of its arrangements. The products apart have no energy here, so no rise to them is counted.", "°C": [200, 300, 400], "forward": {"rev-vdW-DF2_zero_point_change_to_the_top_eV": -0.19, "rev-vdW-DF2_prefactor_over_the_top_at_300_°C_per_s": "2.4e+11", "log10_rate_constant_per_s": {"rev-vdW-DF2": [-5.2, -2.3, -0.2], "r²SCAN+rVV10": [-5.5, -2.5, -0.4], "optB88-vdW": [-6.0, -3.0, -0.8], "RPBE": [-16.7, -11.8, -8.3], "range": [11.5, 9.5, 8.1], "range_without_RPBE": [0.8, 0.7, 0.6]}}, "from_the_gas": {"about": "Of an ideal gas that is trapped at every collision, and then either leaves or takes this step, on 15 sites a nm². It assumes a free way to where the path begins, which may be a ready hole in the layer, so the real chance may be orders of magnitude lower.", "collisions_per_site_and_s_at_10_Pa": [4700.0, 4300.0, 3900.0], "log10_chance_per_collision_if_the_way_in_is_free": {"rev-vdW-DF2": [-19.3, -16.9, -15.1], "r²SCAN+rVV10": [-18.6, -16.2, -14.6], "optB88-vdW": [-18.7, -16.3, -14.6], "RPBE": [-37.7, -32.1, -28.1], "range": [19.1, 15.9, 13.5], "range_without_RPBE": [0.7, 0.7, 0.5]}}}, "in_rev-vdW-DF2": {"apart": {"Ta(CH3)3Cl2*": "it lies clear of the slab"}, "along_the_path": {"before": {"eV_against_the_top_on_the_structures_mesh": -1.7, "parting_C2–H3_Å": 1.1, "bonded": "it lies clear of the slab"}, "top": {"eV_against_the_top_on_the_structures_mesh": 0.0, "parting_C2–H3_Å": 1.65, "bonded": "C to 1 Al; H to 1 Al and 1 Ta"}, "after": {"eV_against_the_top_on_the_structures_mesh": -1.42, "parting_C2–H3_Å": 3.21, "bonded": "C to 1 Al; H to 1 Al and 1 Ta"}}, "at_the_top": {"bonds_to_the_slab_Å": {"C2–Al(s)": [2.35], "H3–Al(s)": [1.88], "H3–Ta(s)": [2.25]}, "own_bonds_Å": {"Ta1–C2": 2.1, "Ta1–C6": 2.15, "Ta1–C10": 2.17, "Ta1–Cl14": 2.34, "Ta1–Cl15": 2.35}, "bader_charge_e": -0.78, "bader_charges_e": {"Ta1": 2.21, "C2": -0.84, "C6": -0.43, "C10": -0.43, "Cl14": -0.58, "Cl15": -0.57}, "work_function_eV": {"the_layer_alone": 4.8, "with_it": 4.99}, "wavenumbers_cm-1": "1330i 26 41 55 62 85 101 108 129 133 164 190 227 231 269 291 317 331 419 480 505 535 561 632 656 661 680 691 870 1047 1163 1172 1236 1373 1375 1376 1389 2804 2913 2925 2928 2993 2997 3025 3034", "to_the_nearest_spectators_Å": ["Cl15–H(l) 2.54", "Cl14–H(l) 2.62", "Cl14–H(l) 2.68"], "structure_Å": "Ta1 0.00 0.00 3.90; C2 0.40 -0.49 1.89; H3 -0.54 -0.11 0.59; H4 0.68 -1.53 2.18; H5 1.32 0.04 1.57; C6 -0.48 -1.67 5.17; H7 -1.49 -2.06 4.97; H8 -0.43 -1.35 6.23; H9 0.26 -2.47 5.03; C10 0.22 1.99 4.73; H11 1.21 2.43 4.52; H12 -0.57 2.69 4.43; H13 0.15 1.86 5.83; Cl14 -2.29 0.50 3.83; Cl15 2.21 -0.26 4.65; Al(s) 0.24 -1.66 -0.14; Ta(s) -1.12 0.35 -1.53; H(l) 3.02 -1.52 2.59; H(l) -3.91 1.73 2.19; H(l) -3.98 -0.64 2.10"}}, "notes": ["Ta(CH3)3Cl2* is bound differently on the clean face (Cl to 1 Al), so the two faces' values are of unlike states.", "In RPBE the reactant lies above the free molecule at this structure, so barriers and rates from that state mean little there."], "run_times": ["a search for a fragment's layers with the learned potential PET-MAD (172 atoms): 5,309 s on 16 vCPUs (AMD EPYC).", "anneals by molecular dynamics, and relaxations with a learned potential, and not DFT (124 atoms): 147 s on one shared H100.", "relaxations with a learned potential, and not DFT (124 atoms): 4 s on one shared H100.", "rev-vdW-DF2 relaxation of a slab in our DFT code, 5 runs (124 atoms): 135 to 357 s each on 16 vCPUs (AMD EPYC, Intel Xeon).", "rev-vdW-DF2 single point on a slab in our DFT code, with a search for lower electronic states, 4 runs (124 to 139 atoms): 40 to 716 s each on 16 vCPUs (AMD EPYC, Intel Xeon).", "a search for a fragment's poses with the learned potential PET-MAD (99 atoms): 643 s on 16 vCPUs (AMD EPYC).", "a search for a step's saddles with the learned potential PET-MAD, 2 runs (99 to 139 atoms): 1,240 to 5,408 s each on 16 vCPUs (AMD EPYC, Intel Xeon).", "a search for a fragment's poses among spectators with the learned potential PET-MAD (139 atoms): 609 s on 16 vCPUs (Intel Xeon).", "rev-vdW-DF2 search for a saddle and its ends in our DFT code, with the learned potential PET-MAD choosing the steps (139 atoms): 2,744 s on 16 vCPUs (Intel Xeon).", "r²SCAN+rVV10 single point on a slab in our DFT code, with a search for lower electronic states, 2 runs (124 to 139 atoms): 282 to 464 s each on 16 vCPUs (Intel Xeon).", "optB88-vdW single point on a slab in our DFT code, with a search for lower electronic states, 2 runs (124 to 139 atoms): 205 to 262 s each on 16 vCPUs (Intel Xeon).", "RPBE single point on a slab in our DFT code, with a search for lower electronic states, 2 runs (124 to 139 atoms): 87 to 158 s each on 16 vCPUs (AMD EPYC, Intel Xeon).", "rev-vdW-DF2 force constants of an adsorbate by finite differences in our DFT code, 3 runs (139 atoms): 645 to 1,701 s each on 16 vCPUs (AMD EPYC, Intel Xeon)."]}